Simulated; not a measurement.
{"material": "amorphous Sb₁₁Te₅₉Se₃₀", "nominal_atomic_percent": {"Sb": 11.0, "Se": 30.0, "Te": 59.0}, "how_its_cells_were_made": "A learned potential (a NEP) cooled 6 melts of about 100 atoms (starting temperature 1200 K) at 0.7 K/ps, under 0.3 GPa, and another, PET-MAD, annealed them. VASP, in r²SCAN+rVV10 without spin, then relaxed each glass's atoms and volume at 0 K. The melts were cooled under a load, which was chosen to bring six trial glasses near their measured densities. So fast a quench leaves more disorder than a real glass has, and the composition may really crystallise or unmix.", "cell": "Number 4 of 6. One cell's values scatter about the glass's.", "atoms_in_the_cell": {"Sb": 12, "Se": 31, "Te": 61}, "structure": {"method": "A learned potential's quench, last relaxed in r²SCAN+rVV10 by our DFT code.", "cubic_cell_side_angstrom": 15.17, "positions_angstrom": {"Sb": [[9.78, 6.4, 12.41], [1.06, 13.37, 4.03], [4.26, 11.68, 1.59], [14.33, 7.54, 6.13], [5.31, 0.11, 14.43], [6.18, 5.08, 3.21], [7.22, 9.05, 12.12], [11.84, 11.44, 13.54], [1.64, 1.45, 14.4], [0.2, 14.96, 7.21], [0.64, 12.72, 14.02], [8.83, 14.01, 12.57]], "Se": [[0.08, 14.59, 1.94], [0.59, 9.69, 5.84], [8.31, 7.5, 10.36], [5.21, 9.5, 2.67], [7.21, 6.82, 1.59], [3.19, 14.65, 0.56], [11.4, 13.85, 12.51], [0.74, 3.47, 12.56], [2.36, 0.89, 9.38], [6.53, 12.75, 0.81], [13.33, 7.73, 13.7], [14.04, 13.43, 5.5], [10.0, 11.6, 0.23], [1.64, 8.26, 9.92], [13.59, 12.16, 0.16], [1.77, 0.47, 5.01], [5.19, 10.83, 10.09], [3.73, 1.52, 12.81], [8.83, 11.07, 11.06], [5.35, 13.16, 12.57], [5.48, 11.73, 6.13], [15.09, 15.11, 13.18], [4.98, 6.99, 9.1], [0.61, 3.48, 6.99], [8.71, 1.26, 13.67], [13.31, 2.36, 1.07], [9.63, 4.04, 0.58], [8.95, 8.28, 13.97], [12.08, 8.13, 4.48], [8.77, 13.87, 6.24], [12.98, 8.54, 8.12]], "Te": [[11.33, 13.93, 3.06], [6.18, 1.17, 10.54], [12.46, 3.5, 13.13], [14.89, 11.37, 11.75], [1.81, 4.75, 4.85], [4.61, 2.91, 5.43], [7.21, 12.64, 7.81], [5.32, 6.69, 13.29], [3.05, 5.03, 12.25], [11.73, 5.54, 5.91], [9.35, 5.75, 2.49], [3.48, 6.22, 2.77], [1.22, 7.11, 12.19], [4.03, 14.41, 8.16], [14.13, 6.67, 2.48], [12.49, 10.48, 3.27], [10.86, 9.45, 1.28], [5.97, 2.6, 1.31], [1.92, 8.76, 0.03], [3.02, 13.73, 11.79], [1.95, 12.67, 7.63], [14.55, 2.44, 10.55], [9.39, 0.38, 0.82], [10.43, 11.8, 5.15], [6.37, 7.19, 5.43], [8.61, 15.15, 9.99], [0.9, 6.26, 8.46], [9.12, 8.01, 5.09], [2.61, 3.28, 8.6], [7.38, 13.59, 3.14], [2.66, 4.2, 1.05], [5.04, 13.94, 4.57], [12.15, 0.13, 0.44], [3.31, 6.25, 6.86], [3.11, 9.45, 4.35], [12.18, 7.88, 11.49], [0.23, 5.41, 0.35], [8.23, 10.54, 4.01], [8.79, 3.54, 6.3], [4.81, 9.33, 8.09], [11.61, 12.14, 9.03], [12.63, 4.47, 3.49], [13.55, 5.34, 10.35], [6.91, 1.47, 6.17], [13.49, 10.95, 7.24], [4.12, 1.45, 3.06], [10.34, 3.11, 11.52], [11.22, 4.6, 9.08], [7.04, 4.58, 13.25], [12.14, 1.37, 8.74], [7.12, 5.47, 7.54], [13.51, 14.15, 9.54], [14.86, 1.73, 3.09], [11.53, 5.64, 14.8], [8.76, 10.14, 8.72], [1.12, 9.87, 2.38], [2.48, 11.18, 10.76], [12.92, 1.77, 6.07], [6.65, 3.87, 10.52], [10.74, 1.07, 4.46], [3.88, 10.52, 14.16]]}}, "density": {"method": "The volume that VASP's r²SCAN+rVV10 gave after the learned potential's quench.", "known_error": "It was about 4% under the measured density in 32 chalcogenide glasses and films.", "g_per_cm3": 5.56}, "thermal_conductivity": {"method": "Calculated by the harmonic theory of Allen and Feldman, in r²SCAN+rVV10 without spin, by our plane-wave PAW DFT code. That relaxed the cell's atoms again at its volume, to 0.003 eV/Å, and found its force constants by perturbation theory, at 300 eV and Γ. They were interpolated to 4×4×4 wavevectors. The long-ranged forces of the Born charges are left out in this cell, where the filled and empty levels at that k-point, which may be a defect's, lie within 0.5 eV, and the levels there are smeared by 0.05 eV. A mode's diffusivity sums its couplings to the others by the heat flux, and we gave that sum's delta function a Gaussian's standard deviation of 0.26 meV, which is four spacings of the lower half of the modes. The modes have Bose–Einstein statistics, and the structure is frozen at every temperature. Anharmonicity, the long free paths of sound waves, any electrons' heat and a film's interfaces are left out.", "known_error": "It usually reads low, and it failed its check on changes. For about 35 chalcogenide glasses and films at room temperature, it gave a median of about 0.75 of the measured value, and 0.6 to 1.15 for eight in ten. Most bulk selenides read about 0.7, as did Ge₂Sb₂Te₅, the best-measured film, while one laboratory's films and two Te-rich glasses mostly read high. It followed the changes among bulk Ge–Ga–Se glasses, but among like tellurides it did worse than assuming none. Other temperatures are unchecked, and many such glasses soften or crystallise below 600 K.", "cautions": ["Some of these results are doubtful; see the notes after them."], "at_300_k_w_per_m_k": 0.147, "along_x_y_and_z_at_300_k_w_per_m_k": [0.148, 0.148, 0.146], "by_temperature_w_per_m_k": {"100 K": 0.14, "150 K": 0.144, "200 K": 0.146, "250 K": 0.147, "300 K": 0.147, "400 K": 0.148, "500 K": 0.148, "600 K": 0.148}, "notes_on_the_results": {"cautions": ["In this cell, some interpolated modes away from Γ are imaginary, and are left out."]}}, "run_times": ["r²SCAN+rVV10 relaxation, perturbation theory and Allen–Feldman sums in our DFT code (104 atoms): 3,573 s on 16 vCPUs (AMD EPYC)."]}